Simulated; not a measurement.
{"formula": "NiGe64", "space_group": "R-3m", "property": "relaxed structure and formation energy", "method": {"name": "r²SCAN", "program": "dft", "known_error": "On alloys and other crystals with few anions or none in our tests, it missed measured formation enthalpies by 0.05 eV per atom and volumes by 1.5% on average. Its competing phases and elements may have used any of our builds. Put on one zero, their energies agreed within 0.13 meV per atom in nine of ten, but about one magnetic run in fifty ended in another state."}, "notes": ["A learned potential took the relaxation's first steps, and DFT finished it. No distortion of lower symmetry was looked for, except any that an order of spins or orbitals brings, so the crystal may be unstable against one.", "The hull is built from a list of measured and predicted phases of these elements, in the same method. Most of those were relaxed by a learned potential and then loosely by DFT, which in a few left the potential's cell as it was.", "In our tests the cohesive energies of 22 transition metals missed by 0.4 eV per atom on average, and a compound carries its elements' errors in proportion.", "A label such as Ge1 counts that element's sites, in the structure's order.", "The formation energy is relative to ferromagnetic fcc Ni and diamond Ge.", "Our list of phases has no other structure of this formula, so none was compared.", "In an intermetallic compound, boride, carbide or silicide of a transition metal, the gap in r²SCAN can be too wide as well as too narrow."], "caution": "Some of these results are doubtful; see the notes after them.", "structure": {"cell": {"a": 16.068, "c": 19.728}, "sites": [["Ni", "3a", 0, 0, 0], ["Ge", "6c", 0, 0, 0.1866], ["Ge", "6c", 0, 0, 0.3117], ["Ge", "18h", 0.0832, 0.9168, 0.354], ["Ge", "18h", 0.0832, 0.9168, 0.4788], ["Ge", "18h", 0.0838, 0.9162, 0.8534], ["Ge", "18h", 0.0851, 0.9149, 0.9778], ["Ge", "18h", 0.1665, 0.8335, 0.1475], ["Ge", "18h", 0.1663, 0.8337, 0.6438], ["Ge", "36i", 0.0003, 0.2503, 0.687], ["Ge", "36i", 0.0005, 0.2505, 0.8116]], "relaxed_in": "r²SCAN", "before_relaxation": {"source": "a calculated one from the Open Quantum Materials Database", "space_group": "R-3m", "cell": {"a": 16.272, "c": 19.954}, "sites": [["Ni", "3a", 0, 0, 0], ["Ge", "6c", 0, 0, 0.1865], ["Ge", "6c", 0, 0, 0.3117], ["Ge", "18h", 0.0831, 0.9169, 0.354], ["Ge", "18h", 0.0832, 0.9168, 0.4789], ["Ge", "18h", 0.0838, 0.9162, 0.8535], ["Ge", "18h", 0.085, 0.915, 0.9778], ["Ge", "18h", 0.1665, 0.8335, 0.1475], ["Ge", "18h", 0.1664, 0.8336, 0.6439], ["Ge", "36i", 0.0002, 0.2503, 0.687], ["Ge", "36i", 0.0005, 0.2505, 0.8117]]}}, "values": {"formation_energy_eV_per_atom": 0.021, "energy_above_hull_meV_per_atom": 29, "cohesive_energy_eV_per_atom": 3.87, "band_gap_eV": 0.09, "density_g_per_cm3": 5.32, "volume_Å3_per_atom": 22.62, "magnetic_order": "none", "dimensions_of_bonding": 3, "is_polar": false, "nearest_neighbours_Å": {"Ni–Ge": 2.41, "Ge–Ge": 2.45}, "neighbours": {"Ni": "6 Ge at 2.41 Å", "Ge1, Ge2, Ge3, Ge4, Ge5, Ge7, Ge8, Ge9 and Ge10": "4 Ge at 2.45 to 2.47 Å [tetrahedron]", "Ge6": "1 Ni at 2.41 Å and 4 Ge (2 at 2.45 and 2 at 2.52 Å)"}, "lowest_mixture_of_other_formulas": [{"formula": "Ge", "share_of_atoms": 0.969}, {"formula": "NiGe", "space_group": "Pnma", "share_of_atoms": 0.031, "formation_energy_eV_per_atom": -0.263, "structure_is_from": "the Materials Project"}], "energy_above_that_mixture_meV_per_atom": 29}, "notes_on_the_results": {"notes": ["No moments survive from a start with parallel spins.", "Whether the band gap is direct is left open, since the calculated cell is nearly 32 copies of a smaller one, whose bands it folds together."]}, "run_times": {"relaxation_and_ground_state": ["The learned potential PET-OMat, first guess at the structure, which DFT may not use (65 atoms): 10 s on 4 vCPUs (AMD EPYC).", "r²SCAN single point (65 atoms, 2×2×2 k-mesh, spin-polarised): 17 s on 16 vCPUs (AMD EPYC).", "r²SCAN single point, 3 runs (65 atoms): from 56 s (3×3×3 k-mesh, light settings) to 3.2 min (80 k-points) on 4 vCPUs (Intel Xeon), summing to 5.8 min.", "r²SCAN relaxation (65 atoms, 32 k-points, 6 steps): 50 s on 16 vCPUs (AMD EPYC).", "r²SCAN single point with band energies (65 atoms, 32 k-points, bands at 23 k-points): 2.0 min on 16 vCPUs (Intel Xeon).", "r²SCAN single point with band energies, 3 runs (65 atoms, 32 k-points): from 1.9 min (bands at 15 k-points) to 4.4 min (bands at 18 k-points) on 4 vCPUs, summing to 8.8 min.", "Together these used 1.8 vCPU-hours."]}}